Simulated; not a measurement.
{"formula": "VCoSi", "space_group": "Pnma", "property": "vacancy", "of": {"defect": "V vacancy", "charge": 0}, "method": {"name": "r²SCAN supercell, relaxed in a fixed cell", "program": "dft", "known_error": "In 25 pure metals the vacancy's energy was 0.3 eV from the measured one on average and up to 1.1 eV off, and five vacancies other than O's in compounds with a gap were 0.2 to 1.1 eV too low; no alloy or metallic compound was checked, and of magnetic compounds only two oxides, whose O vacancies were 0.3 and 0.9 eV too high."}, "notes": ["It is in an antiferromagnetic supercell of 96 atoms that repeats every 11.5 Å.", "In the compound the chemical potential of V is at most its element's, and wherever it is lower, the vacancy costs less by as much.", "This functional tends to spread holes that may really be localised, with a distortion and a deep level, and no starting structure was made to localise a single one.", "Only the neutral defect was calculated, though in a crystal with a gap a charged one may cost less.", "The remaining notes are on the crystal's structure and ground state.", "r²SCAN can choose the wrong magnetic order, or give one to a crystal that really has none."], "caution": "The crystal's structure or ground state is in some doubt; see the notes after the results.", "structure": {"cell": {"a": 5.911, "b": 3.584, "c": 6.75}, "sites": [["V", "4c", 0.022, 0.25, 0.184], ["Co", "4c", 0.143, 0.25, 0.5623], ["Si", "4c", 0.2673, 0.25, 0.8811]], "relaxed_in": "r²SCAN", "starting_structure": "a measured one from the Crystallography Open Database"}, "values": {"formation_energy_with_its_atom_put_in_its_element_eV": 3.1, "the_same_with_no_atom_moved_eV": 3.45, "element_as": "bcc V (space group Im-3m)", "change_of_net_moment_muB": 2.8}, "ground_state": {"method": "r²SCAN", "program": "dft", "energy_above_hull_meV_per_atom": 0, "magnetic_order": "antiferromagnetic"}, "notes_on_the_results": {"notes": ["Relaxing moves the nearest atoms: 5 Si by 0.13 Å inwards on average; 6 Co by 0.04 Å outwards on average.", "The crystal's gap in r²SCAN is 0.12 eV, and the vacancy leaves 3.0 holes in the valence band or near it. Electrons or holes crowd the band of so small a cell, and an estimate of that, 0.05 eV, has been taken off the energy.", "A learned potential (PET-OMat) gave DFT its first guess, and found no other low minimum by pushing the atoms around this vacancy.", "The remaining notes are on the crystal's structure and ground state.", "Calculated moments can open a gap as narrow as this crystal's in one that is really a metal, as r²SCAN's do in TaSe₂, though a real gap may also be wider."]}, "run_times": {"this_property": ["The learned potential PET-OMat, relaxations of a supercell with a vacancy (95 atoms, 1 defect position): 34 s on 16 vCPUs (Intel Xeon).", "r²SCAN relaxation in a fixed cell, 2 runs (2×2×2 k-mesh, spin-polarised, 4 steps): 95 s (95 atoms) and 2.1 min (96 atoms) on 16 vCPUs (AMD EPYC).", "r²SCAN single point, 4 runs (spin-polarised): from 20 s (12 atoms, 360 k-points) to 4.8 min (95 atoms, 45 k-points) on 16 vCPUs, summing to 8.9 min.", "r²SCAN single point (12 atoms, 64 k-points, spin-polarised): 16 s on 4 vCPUs (AMD EPYC).", "Together these used 3.5 vCPU-hours.", "Its runs, timed or not, include those on the perfect crystal, but not any shared ones behind its element's energy."]}}